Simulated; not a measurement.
{"formula": "HgS", "space_group": "Pm-3n", "property": "Bader charges", "method": {"name": "r²SCAN+rVV10, with Bader's analysis of the density", "program": "our DFT code", "known_error": "In our tests on over 100 crystals, our DFT code's and VASP's mean charges of an element differed by 0.01 e in the median, and by about 0.3 e at most, in perchlorates, where our DFT code's match a calculation with all the electrons."}, "notes": ["A Bader charge is not an oxidation state: in a salt it's usually smaller, and in an alloy it also counts how the atoms share the space.", "Our own script averages the atoms' charges, and gives any maximum of the density on a bond between two like atoms of a non-metal or metalloid to those atoms.", "The values leave out spin–orbit coupling."], "caution": "The crystal's structure or ground state is in some doubt; see the notes after the results.", "structure": {"cell": {"a": 7.26}, "sites": [["Hg", "6c", 0.25, 0, 0.5], ["S", "6d", 0.25, 0.5, 0]], "relaxed_in": "r²SCAN+rVV10", "starting_structure": "a calculated one from the Alexandria database"}, "values": {"mean_charges_e": {"Hg": 0.6, "S": -0.6}, "mean_basin_volumes_Å3": {"Hg": 26.9, "S": 28.2}}, "ground_state": {"method": "r²SCAN+rVV10", "program": "our DFT code", "energy_above_hull_meV_per_atom": 168, "magnetic_order": "none"}, "notes_on_the_results": {"notes": ["The basins leave out 14% of the cell, where the density is under 0.001 electrons per bohr³.", "The remaining notes are on the crystal's structure and ground state.", "The crystal lies 168 meV per atom above another structure of this formula, a measured one (COD 9012082) in space group P3_221.", "In r²SCAN+rVV10, a gap as narrow as this crystal's is often half the real one, or less."]}, "run_times": {"this_property": ["Our DFT code, r²SCAN+rVV10 single point with Bader charges (12 atoms, 256 k-points): 25 s on 4 vCPUs (AMD EPYC)."]}}